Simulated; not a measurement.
{"formula": "SrAu2Si2", "space_group": "P4/nmm", "property": "Mössbauer parameters", "of": {"nucleus": "197Au"}, "method": {"name": "r²SCAN", "program": "dft", "known_error": "Those of linear gold(I) were 11 to 38% too small, and those of square-planar gold(III) up to 1.9 mm/s off, most of all where the measured one is near zero."}, "notes": ["Spin–orbit coupling is left out, which can move the gradients at and beside Au. In our tests it moved some heavy elements' by next to nothing, and Bi's in Bi₂Se₃ by over half.", "The line was fitted to shifts from −1.47 to +2.45 mm/s, so one outside that range may be further off."], "caution": "The crystal's structure or ground state is in some doubt; see the notes after the results.", "values": {"sites": {"Au1": {"isomer_shift_mm_per_s": null, "quadrupole_splitting_mm_per_s": -0.87, "Vzz_1e21_V_per_m2": -8.25, "asymmetry": 0, "Vzz_axis": "along c"}, "Au2": {"isomer_shift_mm_per_s": null, "quadrupole_splitting_mm_per_s": -0.53, "Vzz_1e21_V_per_m2": -5.0, "asymmetry": 0, "Vzz_axis": "along c (towards a neighbouring Si)"}}}, "structure": {"origin_choice": 2, "cell": {"a": 4.394, "c": 10.329}, "sites": [["Sr", "2c", 0.25, 0.25, 0.2506], ["Au", "2a", 0.75, 0.25, 0], ["Au", "2c", 0.25, 0.25, 0.6254], ["Si", "2b", 0.75, 0.25, 0.5], ["Si", "2c", 0.25, 0.25, 0.8684]], "relaxed_in": "r²SCAN", "starting_structure": "a calculated one from the Alexandria database"}, "ground_state": {"method": "r²SCAN", "program": "dft", "energy_above_hull_meV_per_atom": 36, "magnetic_order": "none"}, "notes_on_the_results": {"notes": ["The parameters are for atoms at rest. Velocities are for the γ ray of 77.3 keV. The splitting has the sign of eQVzz, for the ground level's tabulated quadrupole moment Q of +547 mb (Stone, IAEA, INDC(NDS)-0833, 2021). A site's number counts its element's sites in the structure's order.", "At Au1 the isomer shift comes out as +2.74 mm/s.", "At Au2 the isomer shift comes out as +4.34 mm/s.", "By Löwdin's projections in the DFT code, Au1's d orbitals hold 9.57 electrons, and dxy + dx²−y² − (dxz + dyz)/2 − dz² is +0.02, with z along the axis of Vzz; Au2's d orbitals hold 9.48 electrons, and dxy + dx²−y² − (dxz + dyz)/2 − dz² is −0.01, with z along the axis of Vzz. These counts move charge from anions to cations, so they compare only between sites with like neighbours, and to about 0.03 electron. A positive imbalance makes Vzz more positive, but uneven p orbitals, which aren't counted, often outweigh it.", "The isomer shift is against a source in Pt, from the density at the nucleus by a straight line that is fitted to the measured shifts of 12 sites. It misses those by nearly a fifth of their range, so the shift isn't given as a value.", "The remaining notes are on the crystal's structure and ground state.", "Another structure of this formula, a measured one (COD 7209413) in space group I4/mmm, lies 29 meV per atom below the crystal."]}, "run_times": {"this_property": ["r²SCAN single point with electric field gradients (10 atoms, 1,960 k-points): 1.7 min on 4 vCPUs (Intel Xeon).", "r²SCAN single point with electric field gradients on a coarser k-mesh as a check (10 atoms, 968 k-points): 34 s on 4 vCPUs (Intel Xeon).", "r²SCAN single point (10 atoms, 432 k-points): 28 s on 4 vCPUs (Intel Xeon).", "Together these used 11 vCPU-minutes."]}}